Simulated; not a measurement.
{"formula": "Ba2BiCu3O6", "space_group": "P4/mmm", "property": "magnetic ground state among collinear orders", "method": {"name": "r²SCAN+U (U = 3 eV on Cu)", "program": "dft", "known_error": "It can choose the wrong order, or give one to a crystal that really has none, and on three antiferromagnets of divalent Cu in our tests, r²SCAN with a U made the strongest coupling 1.3 to 1.9 times the measured one. Its competing phases and elements may have used one too. Put on one zero, their energies agreed within 0.13 meV per atom in nine of ten, but about one magnetic run in fifty ended in another state."}, "notes": ["The moments are spins alone, and a site's is that within a sphere whose radius is about 0.4 of its atom's shortest bond.", "A label such as Cu2 counts that element's sites, in the structure's order.", "The values with spin–orbit coupling rest on a further run, with no atom moved and the spins started along c. All the others leave it out.", "In our tests on ten oxides and oxychlorides of divalent Cu, the gap in r²SCAN with a U missed measured ones by 0.4 eV on average, and was from 1.0 too narrow to 0.4 too wide.", "Where Cu is beyond divalent, the gap and the moments can be false: r²SCAN with a U gave both to LaCuO₃, whose films are paramagnetic metals (Wang et al., arXiv:2504.07369, 2025)."], "caution": "Some of these results are doubtful; see the notes after them.", "structure": {"cell": {"a": 3.894, "c": 11.968}, "sites": [["Ba", "2g", 0, 0, 0.3084], ["Bi", "1a", 0, 0, 0], ["Cu", "1d", 0.5, 0.5, 0.5], ["Cu", "2h", 0.5, 0.5, 0.1469], ["O", "2h", 0.5, 0.5, 0.3487], ["O", "4i", 0, 0.5, 0.1298]], "relaxed_in": "r²SCAN+U (U = 3 eV on Cu)", "starting_structure": "a calculated one from the Alexandria database"}, "values": {"magnetic_order": "antiferromagnetic", "kind_of_order_is_decided_in_this_method": true, "net_moment_μB_per_formula_unit": 0.0, "site_moments_μB": {"Cu2": [0.6, -0.6]}, "with_spin_orbit": {"sizes_of_spin_moments_μB": {"Cu": {"from": 0.0, "to": 0.6}}}, "without_it_on_the_same_k_points": {"sizes_of_spin_moments_μB": {"Cu": {"from": 0.0, "to": 0.6}}}, "list_of_orders": [{"order": "the ground state's order (spins opposed in all of the Cu2–Cu2 pairs at 3.56 Å, all at 3.90 Å and all at 8.39 Å)", "energy_meV_per_magnetic_atom": -165}, {"order": "spins opposed in all of the Cu2–Cu2 pairs at 3.56 Å, all at 3.90 Å and none at 8.39 Å", "energy_meV_per_magnetic_atom": -164}, {"order": "spins opposed in none of the Cu2–Cu2 pairs at 3.56 Å, all at 3.90 Å and all at 8.39 Å", "energy_meV_per_magnetic_atom": -159}, {"order": "spins opposed in none of the Cu2–Cu2 pairs at 3.56 Å, all at 3.90 Å and none at 8.39 Å", "energy_meV_per_magnetic_atom": -159}, {"order": "parallel spins", "energy_meV_per_magnetic_atom": 0}]}, "ground_state": {"method": "r²SCAN+U", "program": "dft", "energy_above_hull_meV_per_atom": 38}, "notes_on_the_results": {"notes": ["By their coarse meshes of k-points, the list's energies can be several meV off.", "Spins are opposed in all of the Cu2–Cu2 pairs at 3.52 Å and in all at 3.89 Å. The spins form (112) layers 1.0 to 1.5 Å apart, two up and two down. The pairs that O bridges at over 140° are Cu–O–Cu at 3.89 Å (168°), all opposed.", "This is the lowest state found from 13 collinear starts. The list's distances and energies, per magnetic atom, are from rougher runs with fewer k-points, on the structure relaxed from parallel spins. With the two compared states relaxed and with the full k-points, this state lies 167 meV per magnetic atom below parallel spins. The list leaves out further states, from −92 up. In the list, the state at 0 is a metal. The atoms that count as magnetic here are 2/3 of the Cu.", "The electrons with a U may settle in several states, and this is the lowest that a search found in this cell."]}}